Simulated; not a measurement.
{"formula": "Mn3NiRh4", "space_group": "Pmmm", "property": "magnetic ground state among collinear orders", "method": {"name": "r²SCAN", "program": "dft", "known_error": "On metals of V to Ni other than oxides and halides in our tests, it told rightly whether a magnet has a net moment or is an antiferromagnet in 82 of 96, made strong magnets' net moments 14% too large on average, and gave moments to 13 of 22 that have no magnetic order. Its competing phases and elements may have used any of our builds. Put on one zero, their energies agreed within 0.13 meV per atom in nine of ten, but about one magnetic run in fifty ended in another state."}, "notes": ["The moments are spins alone, and a site's is that within a sphere whose radius is about 0.4 of its atom's shortest bond.", "A label such as Mn1 counts that element's sites, in the structure's order.", "The polarisation is averaged over about 0.1 eV.", "Moments that are too large can reverse the polarisation's sign, as they do in iron.", "In our tests r²SCAN made most magnetic metals' net moments too large, a few by over half. A weak moment can be several times too large, and even a large one may not be real.", "r²SCAN's large moments on Mn made several metals' volumes over 5% too large in our tests."], "caution": "Some of these results are doubtful; see the notes after them.", "structure": {"cell": {"a": 3.561, "b": 3.854, "c": 7.726}, "sites": [["Mn", "1a", 0, 0, 0], ["Mn", "2r", 0, 0.5, 0.258], ["Ni", "1c", 0, 0, 0.5], ["Rh", "1f", 0.5, 0.5, 0], ["Rh", "1h", 0.5, 0.5, 0.5], ["Rh", "2s", 0.5, 0, 0.2535]], "relaxed_in": "r²SCAN", "starting_structure": "a calculated one from the Alexandria database"}, "values": {"magnetic_order": "ferrimagnetic", "kind_of_order_is_decided_in_this_method": false, "net_moment_μB_per_formula_unit": 4.29, "magnetisation_T": 0.47, "site_moments_μB": {"Mn1": -3.7, "Mn2": 3.57, "Ni": 0.78, "Rh1": -0.07, "Rh2": 0.15, "Rh3": 0.06}, "spin_polarisation_at_fermi_level_percent": 8, "list_of_orders": [{"order": "the ground state's order (spins opposed in all of the Mn1–Mn2 pairs at 2.82 Å, none of the Mn1–Mn1 pairs at 3.47 Å, none of the Mn2–Mn2 pairs at 3.84 Å and none of the Mn1–Mn1 pairs at 3.91 Å)", "energy_meV_per_magnetic_atom": -113}, {"order": "spins opposed in all of the Mn1–Mn2 pairs at 2.82 Å, none of the Mn1–Mn1 pairs at 3.47 Å, all of the Mn2–Mn2 pairs at 3.84 Å and none of the Mn1–Mn1 pairs at 3.91 Å", "energy_meV_per_magnetic_atom": -107}, {"order": "spins opposed in half of the Mn1–Mn2 pairs at 2.82 Å, none of the Mn1–Mn1 pairs at 3.47 Å, all of the Mn2–Mn2 pairs at 3.84 Å and none of the Mn1–Mn1 pairs at 3.91 Å", "energy_meV_per_magnetic_atom": -104}, {"order": "parallel spins on Mn1 and Mn2 with Ni opposed", "energy_meV_per_magnetic_atom": 0}]}, "ground_state": {"method": "r²SCAN", "program": "dft", "energy_above_hull_meV_per_atom": 15}, "notes_on_the_results": {"notes": ["By their coarse meshes of k-points, the list's energies can be several meV off.", "The magnetic order is undecided, since the lowest states are too close to rank with confidence. One of them has opposed spins and no net moment, and the values are for another. Spins are parallel out to 2.69 Å, and opposed in all of the Mn1–Mn2 pairs at 2.77 Å and in none of the Mn1–Mn1 pairs at 3.56 Å.", "This is the lowest state found from 26 collinear starts. The list's distances and energies, per Mn or Ni atom, are from rougher runs with fewer k-points, on one structure close to the final one. With the two compared states relaxed and with the full k-points, this state lies 43 meV per Mn or Ni atom below parallel spins. The list leaves out further states, from −10.7 up.", "By our own fit to the orders' energies, the couplings compete. So a non-collinear order, which this search leaves out, may be lower."]}}